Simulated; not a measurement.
{"formula": "Ag2FeCrO4", "space_group": "P-3m1", "property": "electric field gradients and quadrupole couplings", "method": {"name": "r²SCAN+U (U = 2.5 eV on Fe and 1 eV on Cr)", "program": "dft", "known_error": "In our tests on 74 crystals, none a known magnet or with a U, 83 quadrupole couplings lay typically 10% from the measured ones, but small ones can be far off, and in four salts with nearly degenerate d orbitals Fe's Mössbauer splittings were mostly 1.6 to 3 times too large."}, "notes": ["The gradients are for atoms at rest. Vzz is the tensor's principal value of largest size. A coupling is the size of eQVzz/h, for the isotope's tabulated quadrupole moment Q (Stone, IAEA, INDC(NDS)-0833, 2021). A site's number counts its element's sites in the structure's order.", "The gradients are those of the magnetic state, whose order, uneven filling of the orbitals or slight distortion can give a site a gradient or an asymmetry that the structure's symmetry forbids. Where it makes a site's atoms differ, the largest is given. An NQR line leaves out the hyperfine field of that order, which would split it.", "The remaining notes are on the crystal's structure and ground state.", "In our tests on oxides, the gap in r²SCAN with a U missed measured ones by 0.5 eV on average, and was about as often too wide as too narrow.", "r²SCAN+U can choose the wrong magnetic order, or give one to a crystal that really has none."], "caution": "The crystal's structure or ground state is in some doubt; see the notes after the results.", "values": {"sites": {"Ag": {"Vzz_1e21_V_per_m2": -17.7, "asymmetry": 0.0}, "Fe": {"Vzz_1e21_V_per_m2": 3.19, "asymmetry": 0.01}, "Cr": {"Vzz_1e21_V_per_m2": 2.27, "asymmetry": 0.02, "isotope": "53Cr", "quadrupole_coupling_size_MHz": 8.25, "highest_NQR_line_MHz": 4.12}, "O1": {"Vzz_1e21_V_per_m2": 4.01, "asymmetry": 0.13, "Vzz_axis": "along c (towards a neighbouring Ag)", "isotope": "17O", "quadrupole_coupling_size_MHz": 2.48, "highest_NQR_line_MHz": 0.742}, "O2": {"Vzz_1e21_V_per_m2": 3.46, "asymmetry": 0.02, "Vzz_axis": "along c (towards a neighbouring Ag)", "isotope": "17O", "quadrupole_coupling_size_MHz": 2.14, "highest_NQR_line_MHz": 0.642}}}, "structure": {"cell": {"a": 3.021, "c": 12.394}, "sites": [["Ag", "2d", "1/3", "2/3", 0.2517], ["Fe", "1a", 0, 0, 0], ["Cr", "1b", 0, 0, 0.5], ["O", "2d", "1/3", "2/3", 0.0831], ["O", "2d", "1/3", "2/3", 0.4207]], "relaxed_in": "r²SCAN+U (U = 2.5 eV on Fe and 1 eV on Cr)", "starting_structure": "a calculated one from the Open Quantum Materials Database"}, "ground_state": {"method": "r²SCAN+U", "program": "dft", "energy_above_hull_meV_per_atom": 2, "magnetic_order": "ferrimagnetic", "kind_of_order_is_decided_in_this_method": false}, "notes_on_the_results": {"notes": ["By Löwdin's projections, O1's p orbital along the axis of Vzz holds 1.67 electrons, and the two across it 1.76 each on average; O2's p orbital along the axis of Vzz holds 1.65 electrons, and the two across it 1.71 each on average. These counts move charge from anions to cations, so they compare only between sites with like neighbours, and to about 0.03 electron. In our tests an imbalance of under 0.2 electron followed the gradient poorly.", "The remaining notes are on the crystal's structure and ground state.", "The magnetic order is undecided, since the lowest states are too close to rank with confidence.", "The gap depends on the order: in r²SCAN+U and on the same k-points, another state, with a net moment of 2.0 μB per formula unit, has a gap that is 0.09 eV wider."]}, "run_times": {"this_property": ["r²SCAN+U single point with electric field gradients (32 atoms, 144 k-points, spin-polarised): 64 s on 16 vCPUs (AMD EPYC).", "r²SCAN+U single point (32 atoms, 144 k-points, spin-polarised): 3.7 min on 16 vCPUs (Intel Xeon).", "Together these used 77 vCPU-minutes."]}}